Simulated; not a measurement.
{"formula": "Zn2SnSe4", "space_group": "I-4", "property": "point defect", "of": {"defect": "Se vacancy"}, "method": {"name": "r²SCAN+rVV10 supercell at one k-point, searched from several starting structures in PBEsol, corrected for its size, and set against HSE06's band edges", "program": "VASP 6.6.1, with our DFT code for the band edges and the permittivity, and pydefect 0.10.1 for the correction", "known_error": "Seven anion vacancies' levels were 0.6 eV from measured ones on average; formation energies were 0.5 eV off for Schottky and Frenkel pairs, nearly all in halides, and a like calculation of neutral oxygen vacancies was 0.8 eV off."}, "notes": ["Charges from +2 to −2 were calculated, in a supercell of 56 atoms whose images lie 11.2 Å apart. There, at one mean-value k-point, away from Γ, VASP relaxed 13 defect structures with PBEsol, and then, with r²SCAN+rVV10, the best at each charge that the defect held. A relaxation stops, often at its first step in the second functional, once it is predicted to gain under 4 meV more in the first or 8 meV in the second, and that gain is counted. One that runs out of steps may have up to 50 meV left. The size correction (after Kumagai and Oba) uses a static permittivity of 10.3 to 10.5 by axis.", "The remaining notes are on the crystal's structure and ground state.", "The gap in r²SCAN+rVV10 is typically 20 to 30% too narrow, by our tests.", "With spin–orbit coupling a gap in r²SCAN+rVV10 is usually too narrow, so it needn't be nearer the real one than the gap without."], "caution": "Some of these results are doubtful; see the notes after them.", "structure": {"cell": {"a": 5.586, "c": 11.244}, "sites": [["Zn", "2a", 0, 0, 0], ["Zn", "2c", 0, 0.5, 0.25], ["Sn", "2b", 0, 0, 0.5], ["Se", "8g", 0.2277, 0.2586, 0.8634]], "relaxed_in": "r²SCAN+rVV10", "starting_structure": "a calculated one from the Alexandria database"}, "values": {"host_band_gap_eV": 1.77, "stable_charges": [2, 1, 0], "transition_levels": [{"charges": "+2/+1", "above_valence_band_eV": 0.16, "below_conduction_band_eV": 1.61}, {"charges": "+1/0", "above_valence_band_eV": 0.35, "below_conduction_band_eV": 1.42}], "formation_energy_with_fermi_level_at_valence_band_top_eV": {"+2": 1.09, "+1": 1.25, "0": 1.59, "-1": 3.72, "-2": 5.79}, "formation_energy_with_fermi_level_in_mid_gap_eV": 1.59, "growth_for_these_energies": {"favours_the_defect": "most", "chemical_potentials_from_elements_at_0_K_eV": {"Se": -0.37}, "in_equilibrium_with": ["the phases into which the crystal would decompose, in its place", "solid SnSe₂ from the Materials Project", "solid SnSe from the Materials Project"]}, "opposite_growth": {"chemical_potentials_from_elements_at_0_K_eV": {"Se": 0.0}, "in_equilibrium_with": ["the phases into which the crystal would decompose, in its place", "elemental Se"], "adds_to_formation_energy_eV": 0.37}, "unpaired_electrons": {"+2": 0, "+1": 1, "0": 0}, "capture_of_a_carrier": {"charge_before": 1, "captures": "electron", "zero_phonon_line_eV": 1.42, "relaxation_energy_eV": 0.55, "mean_phonon_energy_meV": 18, "huang_rhys_factor": 30.3, "classical_barrier_to_nonradiative_capture_eV": 0.35, "emission_peak_if_radiative_eV": 0.87, "emission_width_at_300_K_eV": 0.4}}, "ground_state": {"method": "r²SCAN+rVV10", "program": "our DFT code", "energy_above_hull_meV_per_atom": 27, "magnetic_order": "none"}, "notes_on_the_results": {"notes": ["Aligned by the mean electrostatic potential, HSE06's valence-band top lies 0.29 eV below r²SCAN+rVV10's, and its conduction-band bottom 0.23 eV above r²SCAN+rVV10's, whose gap is 1.25 eV with the supercell's settings. These values leave out spin–orbit coupling, which narrows the ground state's gap by 0.11 eV. Unless it is said below, a deep level stays put while those edges move, so its depth changes by that edge's shift.", "No negative state was found to be stable in the gap (though the crossing (0/−1) lies only 0.36 eV inside the conduction band).", "At a charge of +2, its 2 nearest Zn (at first 2.46 Å away) move about 0.6 Å outwards, and its nearest Sn (at first 2.55 Å away) moves about 0.7 Å outwards. At a charge of +1, with one unpaired electron and 54% of the atoms' spin on one Sn and one Se, its 2 nearest Zn (at first 2.46 Å away) move about 0.6 Å outwards, and its nearest Sn (at first 2.55 Å away) moves about 0.15 Å inwards. At a charge of 0, its 2 nearest Zn (at first 2.46 Å away) move about 0.5 Å outwards, and its nearest Sn (at first 2.55 Å away) moves about 0.6 Å inwards.", "At a charge of −2 it or the atoms near it can rearrange, but the best such structure that was found misses being stable by 0.66 eV where it comes nearest: its 2 nearest Zn (at first 2.46 Å away) move by 0.4 to 0.7 Å inwards, and its nearest Sn (at first 2.55 Å away) moves about 0.4 Å inwards.", "These energies put the crystal 27 meV per atom above its competing phases of other formulas, which is within the functional's error, so it is taken as level with them, which narrows the chemical potentials' range or fixes them.", "At a charge of +1 the defect can capture an electron from the conduction-band bottom, which frees 1.42 eV. The atoms then move, by 5.7 amu^½ Å in mass-weighted distance, and give 0.55 eV to phonons, so the emission peaks at 0.87 eV. Of that relaxation, 0.07 eV is the correction for the cell's size, mostly for the ions' polarisation beyond it. The motion and its forces are only those within the cell. By the forces that set off that motion, the phonons' mean energy is 18 meV, and so the Huang–Rhys factor is 30. That makes the band 0.23 eV wide at half its height in the cold, and 0.40 eV at 300 K. The two states' parabolas cross 0.35 eV up, which is the classical barrier to capture without light. Any error in HSE06's gap passes into these energies. Stiff modes rule the phonons' mean energy, so the Huang–Rhys factor is a lower bound. In our tests in GaN, this method's emission peaks were 0.15 to 0.9 eV too low.", "That near the valence-band top, and at so high a charge, (+2/+1) may not lie in the gap at all, given the error of the correction for the cell's size.", "The level (+2/+1) lies inside r²SCAN's own valence band, and would leave the gap if it moved with that edge to HSE06's. The charge +1 is stable by only 0.09 eV, which is within this method's error, so it may not be stable at all.", "Another form of this crystal is 2 meV per atom lower, so this one may be unstable to a distortion that this supercell can't hold."]}, "run_times": {"this_property": ["Our DFT code, r²SCAN single point, 2 runs (7 atoms): 6 s (4×4×4 k-mesh) and 11 s (245 k-points) on 4 vCPUs (AMD EPYC).", "Our DFT code, r²SCAN single point with band energies, 3 runs (7 atoms): from 7 s (4×4×4 k-mesh, bands at 3 k-points) to 11 s (4×4×4 k-mesh, bands at 49 k-points) on 4 vCPUs (AMD EPYC), summing to 26 s.", "Our DFT code, HSE06 single point with band energies (7 atoms, 5×5×5 k-mesh, bands at 2 k-points): 86 s on 16 vCPUs (AMD EPYC).", "Our DFT code, r²SCAN DFPT Γ-point phonons, permittivity and Born charges with their ground state (7 atoms, 128 k-points, further k-points of its own for the field's response): 49 s on 16 vCPUs (AMD EPYC).", "pydefect, finite-size charge corrections, 15 runs: 2 to 3 s each on 4 vCPUs (AMD EPYC), summing to 41 s.", "Its runs, timed or not, include those on the perfect crystal, and any on an element, but not those behind its hull of competing phases."]}}